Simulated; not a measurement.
{"formula": "NaYCo2F8", "space_group": "Cmmm", "property": "band gap", "method": {"name": "HSE06, without phonons or spin–orbit coupling", "program": "dft", "known_error": "In our tests on 44 magnetic insulators of 3d metals, HSE06 missed the measured gap, mostly an edge of absorption, by 0.7 eV on average, and was usually too wide."}, "notes": ["Whether the gap is direct is judged in the zone of the magnetic cell, which is twice as large as the crystal's primitive cell and folds its bands.", "Excitations within a partly filled d shell can absorb light far below this gap.", "The remaining notes are on the crystal's structure and ground state.", "r²SCAN+U can choose the wrong magnetic order, or give one to a crystal that really has none."], "values": {"band_gap_eV": 5.03, "gap_type": "indirect, but nearly direct", "least_direct_gap_eV": 5.05, "sizes_of_the_largest_moments_within_atomic_spheres_μB": {"Co": 2.65}}, "structure": {"cell": {"a": 6.965, "b": 7.009, "c": 6.597}, "sites": [["Na", "2a", 0, 0, 0], ["Y", "2d", 0, 0, 0.5], ["Co", "4l", 0, 0.5, 0.2382], ["F", "4i", 0, 0.3179, 0], ["F", "4j", 0, 0.315, 0.5], ["F", "8o", 0.2111, 0, 0.2604]], "relaxed_in": "r²SCAN+U (U = 2.3 eV on Co)", "starting_structure": "a calculated one from the Alexandria database"}, "ground_state": {"method": "r²SCAN+U", "program": "dft", "energy_above_hull_meV_per_atom": 77, "band_gap_eV": 3.87, "magnetic_order": "antiferromagnetic"}, "run_times": {"this_property": ["HSE06 single point with band energies (24 atoms, 16 k-points, bands at 5 k-points, spin-polarised): 44 s on 16 vCPUs (Intel Xeon)."]}}